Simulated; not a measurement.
{"formula": "Bi2Te3", "space_group": "R-3m", "property": "barrier to an ion's migration", "of": {"ion": "Bi", "charge": 3, "mechanism": "vacancy", "path": "the easiest"}, "method": {"name": "HSE06 in a supercell, on paths from nudged elastic bands in the learned potential PET-MAD", "program": "The DFT code, with UPET 0.3.1 and ASE 3.30 for the paths", "known_error": "In our tests on 21 barriers of charged defects in insulators, nearly all of them vacancies, HSE06 missed the measured one by 0.16 eV on average and was too low in 17, where r²SCAN missed by 0.13 eV; none of those had a charge of over 2, for which supercells err more."}, "notes": ["The barrier is the least energy, above the lowest form of one isolated vacancy, at which the hops that were found join into an endless path. The energy to make the vacancy, its binding to other defects, and zero-point motion are left out.", "The potential's own values and the size corrections come from structures that the learned potential PET-MAD relaxed and DFT didn't. The potential was trained on r²SCAN, and has no notion of charge.", "Each energy has its own size correction, for the strain between the defect and its periodic copies, which the potential finds in a cell of 320 atoms. By a sum over point charges, the charge's interaction with its copies makes the barrier too high by about 0.6 eV divided by the static permittivity, which wasn't calculated.", "HSE06 samples the supercell's whole zone with a mesh of 4 k-points.", "Fixed settings of the search for hops, unless a run says otherwise: BFGS relaxes the defect's forms to 0.015 eV/Å or for 150 steps, whichever comes first. A band starts with 5 to 9 images between its ends, and has springs of 1 eV/Å² and the improved tangent. FIRE moves it to 0.3 eV/Å or for 25 steps, and then, with its top image climbing and looser limits for the others, to 0.04 eV/Å or for 80 steps. A band that passes a resting place is split there. A top image that hasn't settled is then moved on its own, by BFGS. A hop is given up if its ends relax to other places, if over 0.12 eV/Å is left on its top image, or if an atom jumps over 2.2 Å between images. In a larger cell BFGS relaxes each form and saddle to 0.01 eV/Å or for 110 steps, with a saddle kept from moving along its band. Any band still running 120 minutes into the search is stopped, and so is any relaxation at 180 minutes.", "Fixed settings of DFT's correction of a hop: it takes up to 10 quasi-Newton steps, which start from the potential's force constants and move no atom over 0.2 Å. They end once the next is predicted to change the energy by under 0.02 eV, or 0.06 after the last that is allowed, and that change is added. A saddle whose first forces reach 0.15 eV/Å (rms) is also tested by a step off it, if any step is left. HSE06 takes its own such steps after the semilocal functional's, from that one's geometry and force constants wherever it has settled the cell.", "The values leave out spin–orbit coupling.", "The remaining notes are on the crystal's structure and ground state.", "The ground state's two gaps alone don't show whether spin–orbit coupling has inverted the bands.", "Without spin–orbit coupling, the gap in r²SCAN+rVV10 of a compound of Pb, Bi or Po can be far wider than the real one, as it is in PbTe and Bi₂Te₃.", "With spin–orbit coupling a gap in r²SCAN+rVV10 is usually too narrow, unless the bands are inverted, so it needn't be nearer the real one than the gap without."], "caution": "Some of these results are doubtful; see the notes after them.", "structure": {"cell": {"a": 4.393, "c": 31.47}, "sites": [["Bi", "6c", 0, 0, 0.3982], ["Te", "3a", 0, 0, 0], ["Te", "6c", 0, 0, 0.2141]], "relaxed_in": "r²SCAN+rVV10", "starting_structure": "a measured one from the Crystallography Open Database"}, "values": {"barrier_eV": 1.27, "path_crosses_the_crystal": "in the ab plane", "hops_calculated_in_DFT": [{"between": "two Bi sites", "length_Å": 4.39, "direction": "along a", "saddle_above_the_lowest_form_eV": 1.27}], "neighbours_of_the_moving_ion": {"at_the_limiting_saddle": "4 Te at 2.86 to 3.04 Å and 1 Bi at 3.56 Å", "nearest_other_atom_there": "Te at 4.17 Å", "nearest_Te_there_had_they_not_moved": "2.16 to 3.11 Å", "nearest_Te_when_it_is_on_its_lattice_site": "6 at 3.06 to 3.26 Å"}, "size_correction_in_the_barrier_eV": 0.02, "by_the_learned_potential_alone": {"barrier_eV": 1.33, "energies_along_the_limiting_hop_without_size_correction_eV": [0.0, 0.15, 0.6, 1.27, 1.3, 1.3, 1.3, 1.26, 0.59, 0.16, 0.0], "limiting_hop_bows_by_Å": 0.8}}, "ground_state": {"method": "r²SCAN+rVV10", "program": "dft", "energy_above_hull_meV_per_atom": 0, "magnetic_order": "none"}, "notes_on_the_results": {"notes": ["The supercell has 80 atoms and repeats every 14.6 Å, with the crystal's lattice held. The vacancy is made by removing Bi³⁺, against a uniform background charge, so no polaron goes with it. A real vacancy may take a lower charge than that. The lattice is r²SCAN+rVV10's, and HSE06's own could give another barrier. Nothing is added to HSE06 for the dispersion forces that the ground state's method has. The potential has no notion of charge, so its own energies may be those of another charge.", "For comparison, r²SCAN+rVV10 by the DFT code puts the limiting saddle 1.30 eV above the same form of the vacancy, with the same correction for the cell's size, where HSE06 has 1.27.", "On the vacancy as r²SCAN+rVV10 had relaxed it, HSE06 found forces of 0.10 eV/Å (rms), and took 1 step, which moved atoms by up to 0.05 Å. On the saddle as r²SCAN+rVV10 had relaxed it, HSE06 found forces of 0.10 eV/Å (rms), and took 1 step, which moved atoms by up to 0.07 Å.", "HSE06's barrier was sought only for the easiest path. In the semilocal functional, the easiest path takes 1.30 eV, and joining hops into one network in all three directions takes 1.80 eV, by a calculation that rests partly on structures which only the potential relaxed.", "To the potential this lattice is squeezed, with a mean pressure of 0.8 GPa, which can shift its own values.", "In the supercell the potential has 1.30 eV for the saddle that limits its own easiest path, and on the same structures, with no atom moved, a second potential, PET-OMat, has 1.21 eV.", "The search follows a limited number of forms and hops, and can miss a lower path. Of 5 candidate hops, 3 were followed to a saddle.", "The remaining notes are on the crystal's structure and ground state.", "Learned potentials relaxed some other structures of this formula and put them higher, and DFT didn't calculate them, so one may still be lower."]}, "run_times": {"this_property": ["HSE06 single point (5 atoms, 50 k-points): 12 s on 16 vCPUs (AMD EPYC).", "HSE06 single point, 4 runs (79 atoms, 4 k-points, charged cell): 42 min to 3.0 h each on 32 vCPUs (AMD EPYC), summing to 7.4 h.", "r²SCAN+rVV10 single point (5 atoms, 50 k-points): 5 s on 4 vCPUs (AMD EPYC).", "r²SCAN+rVV10 single point, 4 runs (79 atoms, 4 k-points, charged cell): 50 s to 2.4 min each on 16 vCPUs (AMD EPYC), summing to 6.0 min.", "The learned potential PET-MAD, relaxations and nudged elastic bands for a vacancy's hops (79 atoms, at least 3 paths, minima and saddles relaxed again with 319 atoms): 15 min on 16 vCPUs (AMD EPYC).", "The learned potential PET-MAD, finite-difference Hessian to precondition DFT's steps, 2 runs (79 atoms): 2.0 to 2.1 min each on 4 vCPUs (AMD EPYC).", "Together these used 242 vCPU-hours."]}}